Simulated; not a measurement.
{"material": "bilayer Cu₂WS₄", "family": "van der Waals bilayers", "design": {"layer": "Cu2WS4"}, "joint": "bilayer Cu₂WS₄", "method": "Two layers in vacuum, at 0 K, with their atoms and lattice relaxed in r²SCAN+rVV10 (PAW, 500 eV, and 700 eV for the lattice). They are also pressed up to 1.2 Å closer and relaxed again, and the lower minimum is kept. Stiffnesses are those between the layers' centres of mass, with each plane of atoms free to move as a whole, and that for shear is the mean of two directions. The parted layers keep the joint's lattice. Where a crystal has two unlike gaps that alternate, only one is calculated. Band gaps are found on a k-mesh, where any spin–orbit shift is r²SCAN's, and any shift to HSE06 is interpolated from a mesh that may be coarser. Energies and forces have no spin–orbit coupling or dipole correction. No other stacking, magnetic order or charge-density wave is sought.", "check_against_measurements": {"summary": "Against the shear modes of few-layer graphene, hBN and 18 stacks of chalcogenides, measured by Raman scattering or pump and probe, the mean shear stiffness was 38% off in a change between two of them, and it met the check's bar only without Bi₂Te₃ (Zhao et al., 2014), which had been set aside beforehand. It was too low in every case, and by 26 to 62% in the tellurides, among them MnBi₂Te₄ (Bartram et al., 2022), the only magnet or ternary, and one crystal's softer direction was threefold off (Froehlicher et al., 2017). Against breathing modes the normal stiffness was too low in 17 of 20 crystals, and most of its error is from Bi₂Te₃ and MnBi₂Te₄, whose measurements others contradict. The gap was 0.15 Å wider on average than 26 bulk crystals' (Crystallography Open Database), or 0.08 Å without the four whose outermost atoms are pnictogens. The work of separation missed its bar, and at 0.19 J/m² off in a change did no better than predicting none.", "properties": {"shear stiffness": {"bar": "met", "least_change_taken_as_resolved": "40%"}, "normal stiffness": {"bar": "missed, with an error in a change of 76% on all 20 crystals, against a bar of 28%, and 104% for predicting no change", "least_change_taken_as_resolved": "80%"}, "gap between the layers": {"bar": "missed, with an error in a change of 0.33 Å, against a bar of 0.15, and 0.64 for predicting no change", "least_change_taken_as_resolved": "0.35 Å"}}, "failed": {"work of separation": "an error in a change of 0.19 J/m², against a bar of 0.10 and 0.19 for predicting no change"}}, "start": "The layers began as they lie in a measured crystal (the Crystallography Open Database's entry 7117863; Crossland and Evans, Chemical Communications, page 2292, 2003). Their gap began at 2.64 Å. Once relaxed, they were pressed 1.2 Å closer and relaxed again, which led to the same energy, within 0.002 J/m².", "spins": "The calculation has no spin polarisation.", "k_mesh": [10, 10], "values": {"normal_stiffness_GPa_per_nm": 53.9, "breathing_mode_per_cm": 34.8, "breathing_mode_share_of_rigid_motion": 1.0, "shear_stiffness_GPa_per_nm": 24.4, "shear_modes_per_cm": [23.4, 23.4], "gap_between_outermost_nuclei_angstrom": 2.505, "nearest_atoms": "S–S", "nearest_distance_angstrom": 3.68, "work_of_separation_J_per_m2": 0.286, "rigid_pull_angstrom_and_J_per_m2": [[-0.359, 0.0489], [-0.179, 0.0105], [0.001, 0.0], [0.181, 0.0078], [0.361, 0.0263], [0.541, 0.0503], [0.721, 0.0761], [0.901, 0.1015], [1.081, 0.1252]], "one_layer_as_it_lies_in_the_joint": {"method": "HSE06 plus r²SCAN's spin–orbit shift", "band_gap_eV": 2.52}, "bilayer": {"method": "HSE06 plus r²SCAN's spin–orbit shift", "band_gap_eV": 2.47}}, "structure_before_relaxing": {"lattice_angstrom": [[5.444, 0.0, 0.0], [0.0, 5.444, 0.0], [0.0, 0.0, 21.6]], "symbols": ["Cu", "S", "S", "W", "S", "S", "Cu", "Cu", "S", "S", "W", "S", "S", "Cu"], "positions_angstrom": [[2.722, 0.0, 8.283], [1.296, 1.296, 7.086], [4.148, 1.296, 9.48], [0.0, 0.0, 8.283], [1.296, 4.148, 9.48], [4.148, 4.148, 7.086], [0.0, 2.722, 8.283], [0.0, 2.722, 13.317], [4.018, 4.018, 12.12], [1.426, 4.018, 14.514], [2.722, 2.722, 13.317], [4.018, 1.426, 14.514], [1.426, 1.426, 12.12], [2.722, 0.0, 13.317]], "layer": [0, 0, 0, 0, 0, 0, 0, 1, 1, 1, 1, 1, 1, 1]}, "structure": {"lattice_angstrom": [[5.3883, 0.0, 0.0], [0.0, 5.3883, 0.0], [0.0, 0.0, 22.68]], "symbols": ["Cu", "S", "S", "W", "S", "S", "Cu", "Cu", "S", "S", "W", "S", "S", "Cu"], "positions_angstrom": [[2.694, 0.0, 8.801], [1.291, 1.291, 7.504], [4.104, 1.284, 10.087], [0.0, 0.0, 8.787], [1.284, 4.104, 10.087], [4.098, 4.098, 7.504], [0.0, 2.694, 8.801], [0.0, 2.694, 13.878], [3.978, 3.978, 12.592], [1.403, 3.985, 15.175], [2.694, 2.694, 13.892], [3.985, 1.403, 15.175], [1.41, 1.41, 12.592], [2.694, 0.0, 13.878]], "layer": [0, 0, 0, 0, 0, 0, 0, 1, 1, 1, 1, 1, 1, 1]}, "run_times": ["r²SCAN+rVV10 relaxation of the lattice in the DFT code, 2 runs (14 atoms): 160 to 201 s each on 16 vCPUs (AMD EPYC).", "r²SCAN+rVV10 relaxation, 3 runs (7 to 14 atoms): 12 to 45 s each on 16 vCPUs (AMD EPYC, Intel Xeon).", "r²SCAN+rVV10 single points, 7 runs (14 atoms): 13 to 613 s each on 16 vCPUs (AMD EPYC, Intel Xeon).", "r²SCAN+rVV10 band edges, 4 runs (7 to 14 atoms): 6 to 31 s each on 16 vCPUs (AMD EPYC, Intel Xeon).", "r²SCAN spin–orbit band edges (7 atoms): 88 s on 16 vCPUs (Intel Xeon).", "HSE06 band edges, 2 runs (7 to 14 atoms): 86 to 118 s each on 16 vCPUs (AMD EPYC, Intel Xeon).", "r²SCAN spin–orbit band edges (14 atoms): 54 s on 60 vCPUs (AMD EPYC)."]}